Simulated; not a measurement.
{"formula": "LaCo2BP", "space_group": "I4mm", "property": "Bader charges", "method": {"name": "r²SCAN, with Bader's analysis of the density", "program": "our DFT code", "known_error": "In our tests on over 100 crystals, our DFT code's and VASP's mean charges of an element differed by 0.01 e in the median, and by about 0.3 e at most, in perchlorates, where our DFT code's match a calculation with all the electrons."}, "notes": ["A Bader charge is not an oxidation state: in a salt it's usually smaller, and in an alloy it also counts how the atoms share the space.", "Our own script averages the atoms' charges, and gives any maximum of the density on a bond between two like atoms of a non-metal or metalloid to those atoms.", "Electrons between the atoms, as in an electride, count as an atom's unless the density has a maximum there.", "The remaining notes are on the crystal's structure and ground state.", "r²SCAN puts the magnetic metals Cr, Fe and Co too low in energy beside many of their compounds, so one that has been made can seem unstable, most of all where that element is among its competing phases."], "structure": {"cell": {"a": 3.646, "c": 10.89}, "sites": [["La", "2a", 0, 0, 0], ["Co", "4b", 0, 0.5, 0.2396], ["B", "2a", 0, 0, 0.6673], ["P", "2a", 0, 0, 0.3506]], "relaxed_in": "r²SCAN", "starting_structure": "a calculated one from the Open Quantum Materials Database"}, "values": {"mean_charges_e": {"La": 1.51, "Co": -0.05, "B": -0.53, "P": -0.89}, "mean_basin_volumes_Å3": {"La": 20.6, "Co": 11.5, "B": 11.3, "P": 17.6}}, "ground_state": {"method": "r²SCAN", "program": "our DFT code", "energy_above_hull_meV_per_atom": 131, "magnetic_order": "none"}, "run_times": {"this_property": ["Our DFT code, r²SCAN single point with Bader charges (5 atoms, 1,200 k-points): 18 s on 4 vCPUs (AMD EPYC)."]}}